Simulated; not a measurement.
{"formula": "C14H15N3S", "space_group": "P-1", "property": "orbital make-up of the electronic states", "method": {"name": "r²SCAN+rVV10, with Löwdin's projections of the states", "program": "our DFT code", "known_error": "In our tests on 61 crystals, our DFT code and VASP agreed within 0.05 eV on a centre and 1 point on a share nine times in ten, but another choice of orbitals often changes a share by 10 to 60% of itself, and typically moves a centre by 0.1 eV, or by 0.3 for an early metal's d and 0.7 for a metal's p."}, "notes": ["Our DFT code projects the states on free atoms' orbitals, made orthogonal by Löwdin's method, and our own script averages over energy, so counts and shares are approximate.", "A shell's centre is the mean energy of the middle 80% of its filled states, over all its element's atoms, and its marks are the means around their 10% and 90% points. Its count includes its share of the bonds, so a formally empty shell has one too.", "Energies are from the valence-band top, and states are counted down to −12 eV. A shell may have gaps between its marks, so its centre is a mean and needn't be a level. Weight in a distant band can pull a mark far out, and the centre too.", "The shares of the highest filled and the lowest empty state are means over any states that are degenerate with them. Those within 0.3 eV can differ, since a flatter band nearby can outweigh that state.", "The rest of the states lies in shells that aren't named, such as most elements' outer s, or in no orbital, as between the atoms.", "The remaining notes are on the crystal's structure and ground state.", "In a crystal of molecules, the gap in r²SCAN+rVV10 was typically 35 to 45% narrower than by G₀W₀ in our tests."], "caution": "Some of these results are doubtful; see the notes after them.", "values": {"filled_shells": {"C 2p": {"electrons_per_atom": 2.8, "centre_eV": -5.03, "lower_mark_eV": -9.2, "upper_mark_eV": -1.4}, "H 1s": {"electrons_per_atom": 0.6, "centre_eV": -5.84, "lower_mark_eV": -9.7, "upper_mark_eV": -3.3}, "N 2p": {"electrons_per_atom": 3.5, "centre_eV": -5.67, "lower_mark_eV": -10.3, "upper_mark_eV": -0.9}, "S 3p": {"electrons_per_atom": 4.4, "centre_eV": -1.26, "lower_mark_eV": -4.8, "upper_mark_eV": -0.1}}, "shares_within_0.3_eV_of_the_valence_band_top_percent": {"S 3p": 50, "C 2p": 37, "N 2p": 10, "H 1s": 1, "the rest": 2}, "shares_within_0.3_eV_of_the_conduction_band_bottom_percent": {"C 2p": 88, "H 1s": 3, "N 2p": 3, "S 3p": 2, "the rest": 5}, "shares_of_the_highest_filled_state_percent": {"S 3p": 56, "C 2p": 38, "N 2p": 3, "H 1s": 1, "the rest": 2}, "shares_of_the_lowest_empty_state_percent": {"C 2p": 84, "H 1s": 4, "N 2p": 4, "S 3p": 3, "the rest": 5}}, "structure": {"cell": {"a": 8.583, "b": 8.918, "c": 9.324, "alpha": 103.37, "beta": 95.38, "gamma": 112.37}, "sites": [["C", "2i", 0.0148, 0.1664, 0.3117], ["C", "2i", 0.0289, 0.4631, 0.7844], ["C", "2i", 0.0545, 0.3194, 0.78], ["C", "2i", 0.1156, 0.7714, 0.9016], ["C", "2i", 0.1345, 0.6186, 0.8939], ["C", "2i", 0.1848, 0.3239, 0.8871], ["C", "2i", 0.2259, 0.921, 0.0059], ["C", "2i", 0.2706, 0.6246, 0.9991], ["C", "2i", 0.2898, 0.4729, 0.9946], ["C", "2i", 0.3639, 0.9267, 0.104], ["C", "2i", 0.3858, 0.7815, 0.1007], ["C", "2i", 0.383, 0.6192, 0.6445], ["C", "2i", 0.4615, 0.3029, 0.4165], ["C", "2i", 0.4871, 0.2651, 0.5623], ["H", "2i", 0.0249, 0.7977, 0.307], ["H", "2i", 0.0708, 0.5411, 0.299], ["H", "2i", 0.1459, 0.298, 0.1825], ["H", "2i", 0.1665, 0.1294, 0.4698], ["H", "2i", 0.203, 0.2089, 0.8811], ["H", "2i", 0.2062, 0.0351, 0.0113], ["H", "2i", 0.291, 0.5005, 0.5637], ["H", "2i", 0.3166, 0.7034, 0.6621], ["H", "2i", 0.3918, 0.4776, 0.0763], ["H", "2i", 0.3826, 0.6543, 0.3737], ["H", "2i", 0.3956, 0.2828, 0.631], ["H", "2i", 0.4156, 0.5963, 0.7507], ["H", "2i", 0.4707, 0.1335, 0.5427], ["H", "2i", 0.4545, 1.0466, 0.1809], ["H", "2i", 0.4947, 0.7872, 0.1741], ["N", "2i", 0.0245, 0.2342, 0.1964], ["N", "2i", 0.1687, 0.188, 0.3872], ["N", "2i", 0.3147, 0.2678, 0.3368], ["S", "2i", 0.1684, 0.9344, 0.6331]], "relaxed_in": "r²SCAN+rVV10", "starting_structure": "a measured one from the Crystallography Open Database"}, "ground_state": {"method": "r²SCAN+rVV10", "program": "our DFT code", "energy_above_hull_meV_per_atom": 185, "magnetic_order": "none"}, "notes_on_the_results": {"notes": ["What a shell has below the lowest energy that is counted, as in the 2s bands of N, O and F, is left out, so its count can be short. That limit may run through a band here, so the marks and centres of N 2p may depend on it.", "The remaining notes are on the crystal's structure and ground state.", "Its volume ends 7% smaller than in the measured structure from which it began. The calculation leaves out thermal and zero-point expansion."]}, "run_times": {"this_property": ["Our DFT code, r²SCAN+rVV10 single point with density of states (66 atoms, 48 k-points, 7×7×7 k-mesh for the density of states): 5.0 min on 16 vCPUs (Intel Xeon)."]}}